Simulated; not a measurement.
{"formula": "MgSnBi2", "space_group": "I-42d", "property": "electric field gradients and quadrupole couplings", "method": {"name": "r²SCAN+rVV10", "program": "dft", "known_error": "In our tests on 74 crystals, 83 quadrupole couplings of various elements lay typically 10% from the measured ones, and within 25% four times in five, though small ones can be far off."}, "notes": ["The gradients are for atoms at rest. Vzz is the tensor's principal value of largest size. A coupling is the size of eQVzz/h, for the isotope's tabulated quadrupole moment Q (Stone, IAEA, INDC(NDS)-0833, 2021, and for Bi arXiv:2503.19488). The gradients are calculated with harder PAW data than usual, which can change the gradients at elements other than Bi by about a tenth.", "Spin–orbit coupling is left out, which can move the gradients at and beside Sn and Bi. In our tests it moved some heavy elements' by next to nothing, and Bi's in Bi₂Se₃ by over half."], "caution": "Some of these results are doubtful; see the notes after them.", "structure": {"cell": {"a": 6.699, "c": 13.232}, "sites": [["Mg", "4a", 0, 0, 0], ["Sn", "4b", 0, 0, 0.5], ["Bi", "8d", 0.2453, 0.25, 0.125]], "relaxed_in": "r²SCAN+rVV10", "starting_structure": "a calculated one from the Alexandria database"}, "values": {"sites": {"Mg": {"Vzz_1e21_V_per_m2": 0.18, "asymmetry": 0.0, "isotope": "25Mg", "quadrupole_coupling_size_MHz": 0.863, "highest_NQR_line_MHz": 0.259}, "Sn": {"Vzz_1e21_V_per_m2": 1.02, "asymmetry": 0.0}, "Bi": {"Vzz_1e21_V_per_m2": -73.4, "asymmetry": 0.6, "Vzz_axis": "at 35° to its shortest bond (to Mg)", "isotope": "209Bi", "quadrupole_coupling_size_MHz": 749, "highest_NQR_line_MHz": 121}}}, "ground_state": {"method": "r²SCAN+rVV10", "program": "dft", "energy_above_hull_meV_per_atom": 99, "magnetic_order": "none"}, "notes_on_the_results": {"notes": ["By Löwdin's projections, Bi's p orbital along the axis of Vzz holds 1.62 electrons, and the two across it 1.13 each on average. These counts move charge from anions to cations, so they compare only between sites with like neighbours, and to about 0.03 electron. In our tests such counts followed large changes of a gradient, but not always those of about 10%.", "At Mg and Sn, a coarser mesh of k-points may change the gradient by up to a quarter, or by 0.04 × 10²¹ V/m² where it is small.", "The remaining notes are on the crystal's structure and ground state.", "The ground state's bands, in r²SCAN+rVV10, touch or overlap only slightly, and that functional can close a real gap.", "Spin–orbit coupling takes the ground state's density of states at the Fermi level from 0.00 to 0.03 per eV per atom."]}, "run_times": {"this_property": ["r²SCAN+rVV10 single point with electric field gradients, 2 runs (8 atoms, 800 eV cutoff): 46 s (800 k-points) and 67 s (1,600 k-points) on 16 vCPUs (AMD EPYC).", "r²SCAN+rVV10 single point (8 atoms, 288 k-points): 40 s on 4 vCPUs (AMD EPYC).", "Together these used 33 vCPU-minutes."]}}